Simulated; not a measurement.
{"formula": "C8H12CdCl2N6O6", "space_group": "P-1", "property": "band gap", "method": {"name": "HSE06, without phonons or spin–orbit coupling, but for the values that name the coupling", "program": "dft", "known_error": "In our tests on crystals other than halides to which it gave 4 to 6 eV, HSE06 missed 14 measured band gaps by 0.4 eV on average, nearly always too narrow, and 28 edges of absorption by as much, either way."}, "notes": ["HSE06's band edges were sought on its k-mesh, at points where the ground state's bands lie at or near their edges, and where its own levels pointed to a narrower gap. So a place that symmetry doesn't fix is usually taken from those bands, and is only rough.", "Coordinates of k are in the reciprocal axes of the conventional cell."], "structure": {"cell": {"a": 7.208, "b": 9.765, "c": 10.818, "alpha": 81.65, "beta": 81.91, "gamma": 77.16}, "sites": [["Cd", "1a", 0, 0, 0], ["Cd", "1d", 0.5, 0, 0], ["C", "2i", 0.0213, 0.313, 0.8537], ["C", "2i", 0.0977, 0.5392, 0.7306], ["C", "2i", 0.1136, 0.1672, 0.7174], ["C", "2i", 0.1469, 0.2998, 0.6583], ["C", "2i", 0.1663, 0.0568, 0.6467], ["C", "2i", 0.2707, 0.2178, 0.4772], ["C", "2i", 0.3018, 0.5583, 0.7263], ["C", "2i", 0.3841, 0.5227, 0.8491], ["O", "2i", 0.1561, 0.7985, 0.5184], ["O", "2i", 0.2894, 0.6749, 0.3657], ["O", "2i", 0.2905, 0.4965, 0.9505], ["O", "2i", 0.3808, 0.868, 0.3849], ["O", "2i", 0.4318, 0.4756, 0.1621], ["O", "2i", 0.4669, 0.194, 0.8457], ["N", "2i", 0.0334, 0.1801, 0.8398], ["N", "2i", 0.0858, 0.3905, 0.7472], ["N", "2i", 0.2215, 0.3293, 0.5417], ["N", "2i", 0.2462, 0.0855, 0.5282], ["N", "2i", 0.2733, 0.7773, 0.4238], ["N", "2i", 0.3531, 0.2322, 0.3586], ["H", "2i", 0.0325, 0.6404, 0.0602], ["H", "2i", 0.0046, 0.5897, 0.8069], ["H", "2i", 0.0442, 0.5868, 0.6415], ["H", "2i", 0.1497, 0.9493, 0.6764], ["H", "2i", 0.2909, 0.0023, 0.4729], ["H", "2i", 0.3046, 0.6698, 0.6958], ["H", "2i", 0.3535, 0.3317, 0.3167], ["H", "2i", 0.5551, 0.2448, 0.8689], ["H", "2i", 0.3517, 0.1604, 0.3], ["H", "2i", 0.3985, 0.4985, 0.6564], ["H", "2i", 0.3843, 0.4836, 0.077], ["H", "2i", 0.5226, 0.1691, 0.7608], ["Cl", "2i", 0.1866, 0.1143, 0.1359], ["Cl", "2i", 0.3202, 0.8449, 0.905]], "relaxed_in": "r²SCAN+rVV10", "starting_structure": "a measured one from the Crystallography Open Database"}, "values": {"band_gap_eV": 4.01, "gap_type": "indirect", "valence_top_at": "near k = (−0.08, 0.3, 0.36)", "conduction_bottom_at": "zone-boundary point k = (0.5, 0.5, 0)", "least_direct_gap_eV": 4.05, "least_direct_gap_at": "zone-boundary point k = (0.5, 0, 0.5)", "band_gap_with_spin_orbit_eV": 4.01}, "ground_state": {"method": "r²SCAN+rVV10", "program": "dft", "energy_above_hull_meV_per_atom": 246, "band_gap_eV": 3.16, "magnetic_order": "none"}, "notes_on_the_results": {"notes": ["Spin–orbit coupling doesn't change the gap in r²SCAN on this structure, and so is taken not to change HSE06's."]}, "run_times": {"this_property": ["HSE06 single point with band energies (70 atoms, 8 k-points, bands at 8 k-points): 47 s on 32 vCPUs (AMD EPYC).", "r²SCAN single point, 2 runs (70 atoms): 11 s (18 k-points) and 26 s (60 k-points) on 16 vCPUs (AMD EPYC).", "r²SCAN single point with band energies, 3 runs (70 atoms, 18 k-points): from 20 s (bands at 15 k-points) to 45 s (bands at 87 k-points) on 16 vCPUs (AMD EPYC), summing to 1.7 min.", "r²SCAN+SOC single point with band energies (70 atoms, 18 k-points, with a search for the band edges over many further k-points): 45 s on 16 vCPUs (AMD EPYC).", "Together these used 74 vCPU-minutes.", "Of these, the runs added for a study of the band edges with spin–orbit coupling (methods run: r²SCAN, r²SCAN+SOC) used 49 vCPU-minutes.", "A calculation may also rest on runs that weren't added for it."]}}